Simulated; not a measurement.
{"material": "amorphous SiO₂/largely crystalline HfO₂ with an oxide layer of 75% Ge and 25% Be", "family": "dipole layers between amorphous silica and largely crystalline hafnia", "design": {"dopant": "Ge", "codopant": "Be", "share": 25}, "added_cations_1e14_per_cm2": {"Be": 1.81, "Ge": 5.44}, "method": "Learned potentials made this structure. NEP89 quenched the two films, and PET-MAD relaxed them, and then, with every mass set to 25 u, melted the middle of the stack at 5000 K, held it at 3200 K for 4.5 ps, cooled it to 1400 K in 9 ps and then to 100 K, and relaxed it. r²SCAN at 500 eV (PAW, Γ point, dipole correction) then relaxed it for up to 12 steps, towards 0.12 eV/Å. Atoms tagged 0 stayed where the potentials put them, and those tagged 2 moved as one body. The undoped stacks' and crystalline oxides' values were calculated beforehand in the DFT code, with the same PAW files. A threshold shift is the vacuum step of a blank, which is the same stack with a layer of HfO₂, less this stack's.", "check_against_measurements": "This method missed its check: for six elements, differences between mean shifts were 0.32 V off, where 0.25 was allowed and predicting no change gives 0.44. That supports a large change's direction, and not its size. The other quantities are unchecked. No measured shift was compared for Be. No measured shift was compared for Ge.", "limits": "There is no silicon channel, gate metal or fixed charge, and the layer was put at the interface by hand. The potentials have no explicit long-range electrostatics. PET-MAD's energies favour large dipoles more than r²SCAN's do, so it probably exaggerates differences between layers. The slab's free faces can set its gap. The melt's height is fixed by an assumed volume for each oxide, which the added thickness mostly repeats.", "note": "This is one small glass. Its step scatters from glass to glass by 0.6 to 1.2 V, depending on the layer, so only the mean of many is a prediction. A state's shares are as the DFT code divides it among the atoms, and another division would give other shares.", "zero_of_the_shifts": "The blank only adds HfO₂ to HfO₂, which should shift nothing, yet its vacuum step lies 0.26 ± 0.05 V from that of the stack with no layer, for an unknown cause. So the zero of these shifts is unsure by about that much, and those from the blank were mostly more negative than the measured ones. This layer's mean shift is negative from the blank and positive from the stack with no layer, so the calculation doesn't show which way it moves a threshold.", "threshold_shift_of_all_cells_V": {"mean": -0.013, "standard_error": 0.083, "cells": 125, "mean_from_the_stack_with_no_layer": 0.26}, "r2SCAN": {"vacuum_step_hafnia_less_silica_eV": -1.861, "slab_gap_eV": 4.443, "highest_filled_state_shares": {"O": 0.95, "Si": 0.02, "Hf": 0.02, "Ge": 0.01, "Be": 0.0}, "lowest_empty_state_shares": {"O": 0.4, "Si": 0.0, "Hf": 0.58, "Ge": 0.02, "Be": 0.0}, "threshold_shift_V": -0.034, "largest_force_left_eV_per_angstrom": 0.076, "dopants": {"Be": {"effective_coordination_number": 3.2, "oxygen_bond_angstrom": 1.568, "share_of_its_oxygens_on_Si": 0.4, "share_of_its_oxygens_on_Hf": 0.6}, "Ge": {"effective_coordination_number": 4.14, "oxygen_bond_angstrom": 1.763, "share_of_its_oxygens_on_Si": 0.45, "share_of_its_oxygens_on_Hf": 0.41}}, "Si_O_Si_bridges": 41, "oxygens_on_one_Si": 14, "O_O_bonds": 0}, "structure_from_the_learned_potentials": {"cell_angstrom": [10.5, 10.5, 29.0], "elements": "O O O O Si Si O Si Si Si Si O O Si O O O O Si O O O Si O O O Si Si O Si Si Si Si O O O O Si O O O Si O Si O O O O Si O O O O O O Si Si O Si O O O O O Si O O O O Si O O Hf O O O O O O O O O O O O O O Hf O Hf O Hf O O Hf O O O O O Hf Hf O Hf O O O O O Hf O Hf Hf Hf O Hf O Hf O Hf O O O O O O Hf Hf Hf O Hf O O O Hf Hf Hf O O O O Hf Hf O O O O O O Ge O O O Be Ge Ge O O Ge O O O O Ge Ge Be", "tags": "1110011010111111010010010010010001010111011110111000001101001110101001011121111211222112221122121211212122222221122212121212111222121121211211121111111111111111111111", "positions_angstrom": [[1.661, 3.333, 10.768], [9.73, 9.278, 15.021], [5.171, 1.935, 14.651], [1.158, 9.436, 7.543], [10.282, 9.322, 8.349], [6.249, 5.528, 12.621], [5.529, 9.916, 10.285], [3.871, 9.848, 6.857], [1.727, 2.407, 12.063], [7.702, 5.45, 6.809], [4.179, 0.072, 9.701], [3.615, 7.134, 10.762], [1.299, 5.983, 11.201], [9.402, 0.08, 14.145], [2.676, 6.85, 13.307], [0.847, 3.119, 13.213], [6.388, 6.367, 6.609], [2.624, 10.164, 13.563], [8.786, 3.986, 9.202], [4.925, 8.612, 6.687], [10.209, 4.606, 9.593], [4.45, 1.598, 9.179], [5.206, 7.167, 7.37], [9.745, 10.22, 12.609], [5.641, 7.363, 8.935], [8.546, 9.056, 5.769], [2.31, 7.136, 11.734], [4.771, 2.083, 7.665], [7.656, 3.997, 6.074], [1.213, 4.748, 10.15], [1.164, 9.407, 5.931], [3.706, 4.853, 8.265], [9.131, 0.048, 6.172], [4.745, 5.029, 9.522], [3.899, 6.18, 7.33], [8.047, 3.434, 10.557], [9.299, 10.493, 7.802], [7.089, 2.934, 11.774], [3.317, 6.482, 16.054], [5.308, 5.946, 13.868], [9.624, 7.906, 7.889], [9.307, 9.203, 11.42], [6.535, 4.429, 18.108], [6.395, 10.315, 11.599], [5.803, 9.87, 13.076], [0.422, 7.996, 5.523], [3.246, 10.464, 10.958], [6.051, 6.539, 11.374], [5.005, 6.523, 10.161], [3.931, 3.467, 7.434], [6.352, 2.299, 7.533], [4.395, 0.877, 6.622], [0.125, 0.099, 5.466], [2.744, 9.601, 5.672], [8.151, 6.011, 16.733], [2.138, 10.134, 12.054], [9.46, 7.758, 6.253], [9.323, 7.717, 12.108], [7.792, 2.586, 6.88], [8.871, 6.288, 6.033], [9.748, 6.62, 14.77], [6.504, 1.448, 11.541], [7.791, 5.604, 13.09], [8.246, 1.367, 5.89], [6.079, 9.132, 14.562], [8.867, 2.793, 8.091], [1.178, 0.926, 11.764], [2.251, 5.004, 8.964], [7.91, 5.144, 8.414], [0.624, 2.627, 14.732], [3.472, 9.816, 8.445], [10.148, 9.335, 10.0], [2.233, 2.377, 18.218], [3.458, 6.079, 19.684], [1.684, 9.498, 23.532], [1.189, 4.054, 17.964], [3.27, 4.281, 14.548], [9.187, 3.976, 17.778], [9.394, 8.366, 17.584], [6.926, 6.0, 23.534], [6.037, 9.732, 19.143], [0.529, 6.027, 16.674], [1.998, 7.748, 21.715], [9.741, 9.503, 23.482], [9.738, 6.007, 23.489], [1.34, 7.805, 18.026], [3.596, 0.767, 17.875], [5.778, 0.75, 23.103], [4.528, 4.258, 21.522], [8.37, 6.004, 22.012], [8.714, 9.416, 19.846], [4.989, 7.81, 19.409], [4.528, 0.75, 21.517], [7.254, 4.252, 21.719], [0.267, 7.996, 16.094], [7.253, 0.752, 21.718], [5.959, 6.02, 19.782], [4.484, 6.01, 23.48], [8.672, 6.054, 19.658], [0.73, 5.947, 19.576], [5.782, 4.252, 23.106], [4.785, 0.745, 19.477], [7.252, 7.752, 21.721], [4.882, 4.269, 19.383], [2.001, 0.75, 21.714], [9.78, 0.752, 21.528], [9.74, 2.502, 23.483], [6.927, 9.502, 23.534], [1.999, 4.254, 21.709], [3.116, 9.5, 21.998], [4.485, 9.503, 23.472], [10.02, 0.672, 19.399], [2.292, 9.602, 18.203], [0.536, 0.75, 23.109], [9.78, 4.254, 21.529], [5.778, 7.751, 23.107], [8.506, 0.747, 17.949], [0.536, 4.251, 23.11], [7.188, 8.01, 14.178], [0.534, 7.749, 23.113], [3.933, 8.224, 17.78], [1.682, 5.997, 23.533], [0.788, 9.541, 19.715], [1.683, 2.504, 23.526], [5.954, 2.327, 19.182], [3.443, 2.493, 19.886], [7.64, 2.653, 18.026], [3.119, 6.002, 22.001], [8.368, 9.502, 22.011], [4.486, 2.503, 23.471], [10.256, 4.139, 19.481], [6.927, 2.502, 23.53], [7.781, 2.878, 13.258], [3.49, 9.508, 19.906], [8.37, 2.502, 22.009], [10.224, 7.807, 19.438], [3.117, 2.503, 21.996], [8.709, 2.544, 19.871], [0.768, 2.365, 19.721], [9.781, 7.749, 21.528], [1.006, 0.714, 17.85], [2.217, 5.783, 17.998], [7.573, 9.407, 17.759], [4.528, 7.75, 21.519], [1.621, 8.608, 11.719], [10.296, 1.261, 14.747], [7.35, 2.593, 16.098], [6.573, 9.677, 16.054], [10.202, 3.757, 15.387], [9.58, 5.101, 16.28], [7.771, 9.601, 11.182], [2.188, 8.956, 15.966], [6.662, 7.582, 18.099], [3.067, 9.372, 14.705], [7.363, 5.977, 18.406], [6.972, 2.001, 14.55], [3.252, 2.297, 12.643], [2.133, 2.23, 15.406], [8.555, 7.098, 13.569], [3.618, 4.145, 17.867], [5.916, 4.04, 12.042], [7.821, 0.472, 14.268], [4.499, 8.681, 14.984], [3.586, 2.6, 14.324], [3.668, 5.929, 14.425], [3.711, 7.998, 16.264]]}, "structure_after_r2SCAN": {"cell_angstrom": [10.5, 10.5, 29.0], "elements": "O O O O Si Si O Si Si Si Si O O Si O O O O Si O O O Si O O O Si Si O Si Si Si Si O O O O Si O O O Si O Si O O O O Si O O O O O O Si Si O Si O O O O O Si O O O O Si O O Hf O O O O O O O O O O O O O O Hf O Hf O Hf O O Hf O O O O O Hf Hf O Hf O O O O O Hf O Hf Hf Hf O Hf O Hf O Hf O O O O O O Hf Hf Hf O Hf O O O Hf Hf Hf O O O O Hf Hf O O O O O O Ge O O O Be Ge Ge O O Ge O O O O Ge Ge Be", "tags": "1110011010111111010010010010010001010111011110111000001101001110101001011121111211222112221122121211212122222221122212121212111222121121211211121111111111111111111111", "positions_angstrom": [[1.689, 3.201, 10.566], [9.942, 9.201, 14.939], [5.354, 1.638, 14.39], [1.158, 9.436, 7.543], [10.282, 9.322, 8.349], [6.481, 5.516, 12.533], [5.878, 10.001, 9.967], [3.871, 9.848, 6.857], [1.931, 2.21, 11.778], [7.702, 5.45, 6.809], [4.376, 0.012, 9.624], [3.784, 6.918, 10.875], [1.378, 5.83, 11.25], [9.652, 0.011, 14.065], [2.749, 6.625, 13.336], [0.962, 2.709, 12.951], [6.388, 6.367, 6.609], [2.79, 10.192, 13.451], [8.786, 3.986, 9.202], [4.925, 8.612, 6.687], [10.21, 4.6, 9.602], [4.45, 1.598, 9.179], [5.206, 7.167, 7.37], [10.142, 10.203, 12.554], [5.641, 7.363, 8.935], [8.546, 9.056, 5.769], [2.434, 6.947, 11.759], [4.771, 2.083, 7.665], [7.656, 3.997, 6.074], [1.222, 4.671, 10.126], [1.164, 9.407, 5.931], [3.706, 4.853, 8.265], [9.131, 0.048, 6.172], [4.817, 4.962, 9.463], [3.899, 6.18, 7.33], [8.071, 3.433, 10.539], [9.299, 10.493, 7.802], [7.153, 2.904, 11.749], [3.677, 6.422, 15.914], [5.53, 6.084, 13.705], [9.624, 7.906, 7.889], [9.549, 9.243, 11.372], [7.024, 4.366, 17.866], [6.602, 10.32, 11.4], [6.056, 9.726, 12.836], [0.422, 7.996, 5.523], [3.748, 10.089, 11.02], [6.324, 6.431, 11.212], [5.14, 6.419, 10.135], [3.931, 3.467, 7.434], [6.352, 2.299, 7.533], [4.395, 0.877, 6.622], [0.125, 0.099, 5.466], [2.744, 9.601, 5.672], [8.557, 5.943, 16.464], [2.437, 9.96, 11.917], [9.46, 7.758, 6.253], [9.488, 7.734, 11.977], [7.792, 2.586, 6.88], [8.871, 6.288, 6.033], [10.124, 6.577, 14.532], [6.532, 1.448, 11.493], [8.03, 5.544, 12.984], [8.246, 1.367, 5.89], [6.376, 9.078, 14.349], [8.867, 2.793, 8.091], [1.586, 0.713, 11.314], [2.251, 5.004, 8.964], [7.91, 5.144, 8.414], [0.862, 2.476, 14.531], [3.472, 9.816, 8.445], [10.367, 9.331, 9.968], [2.711, 2.332, 17.982], [3.963, 6.046, 19.418], [2.237, 9.449, 23.265], [1.651, 3.99, 17.672], [3.831, 4.106, 14.501], [9.648, 3.881, 17.464], [9.835, 8.273, 17.378], [7.48, 5.951, 23.268], [6.542, 9.701, 18.857], [0.923, 5.984, 16.462], [2.552, 7.699, 21.448], [10.295, 9.454, 23.215], [10.291, 5.958, 23.223], [1.802, 7.744, 17.79], [4.062, 0.721, 17.617], [6.332, 0.701, 22.836], [5.082, 4.208, 21.255], [8.924, 5.954, 21.746], [9.235, 9.373, 19.606], [5.474, 7.77, 19.13], [5.082, 0.701, 21.25], [7.807, 4.203, 21.452], [0.664, 7.931, 15.869], [7.806, 0.702, 21.452], [6.453, 5.981, 19.517], [5.038, 5.961, 23.213], [9.172, 5.983, 19.373], [1.222, 5.872, 19.337], [6.336, 4.203, 22.84], [5.277, 0.697, 19.201], [7.806, 7.703, 21.454], [5.383, 4.212, 19.12], [2.555, 0.701, 21.448], [10.334, 0.702, 21.262], [10.294, 2.452, 23.217], [7.481, 9.453, 23.268], [2.552, 4.205, 21.442], [3.67, 9.45, 21.732], [5.039, 9.454, 23.205], [10.51, 0.614, 19.133], [2.756, 9.554, 17.965], [1.089, 0.701, 22.843], [10.333, 4.205, 21.263], [6.331, 7.702, 22.84], [8.982, 0.675, 17.696], [1.09, 4.202, 22.844], [7.482, 7.935, 14.064], [1.087, 7.7, 22.846], [4.402, 8.203, 17.516], [2.236, 5.947, 23.266], [1.294, 9.49, 19.47], [2.236, 2.454, 23.259], [6.455, 2.282, 18.981], [3.953, 2.438, 19.629], [8.103, 2.576, 17.792], [3.672, 5.952, 21.735], [8.922, 9.453, 21.744], [5.039, 2.453, 23.204], [10.731, 4.082, 19.186], [7.48, 2.452, 23.264], [7.921, 2.812, 13.186], [4.006, 9.463, 19.646], [8.924, 2.452, 21.742], [10.719, 7.75, 19.188], [3.671, 2.454, 21.73], [9.223, 2.488, 19.608], [1.271, 2.326, 19.47], [10.334, 7.699, 21.262], [1.47, 0.664, 17.607], [2.675, 5.722, 17.771], [8.027, 9.363, 17.445], [5.081, 7.701, 21.252], [1.83, 8.452, 11.716], [10.424, 1.21, 14.803], [7.493, 2.361, 15.96], [6.873, 9.656, 15.837], [10.611, 3.794, 15.02], [9.994, 5.061, 16.009], [8.075, 9.788, 11.096], [2.559, 8.921, 15.772], [7.14, 7.545, 17.836], [3.394, 9.395, 14.532], [7.83, 5.933, 18.148], [7.142, 1.817, 14.395], [3.455, 2.296, 12.366], [2.389, 2.124, 15.131], [8.831, 7.032, 13.436], [4.089, 4.085, 17.636], [6.012, 4.02, 12.084], [8.057, 0.351, 14.005], [4.795, 8.658, 14.758], [3.833, 2.44, 14.057], [3.942, 5.791, 14.306], [4.075, 7.955, 16.035]]}, "run_times": ["melt and quench of 2 cells with the learned potential PET-MAD, 64 runs (166 atoms): 2,776 to 7,722 s each on 4 vCPUs (AMD EPYC, Intel Xeon).", "r²SCAN relaxation, 128 runs (166 atoms): 108 to 814 s each on 16 vCPUs (AMD EPYC, Intel Xeon).", "HSE06 single point, 4 runs (166 atoms): 473 to 689 s each on 16 vCPUs (AMD EPYC)."]}